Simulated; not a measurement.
{"formula": "Sr8IrAu2", "space_group": "C2/m", "property": "relaxed structure and formation energy", "method": {"name": "r²SCAN+rVV10", "program": "our DFT code", "known_error": "On layered crystals in our tests, it missed measured formation enthalpies by 0.08 eV per atom and volumes by 1.9% on average. Its competing phases and elements may have used any of our builds. Put on one zero, their energies agreed within 0.13 meV per atom in nine of ten, but about one magnetic run in fifty ended in another state."}, "notes": ["A learned potential took the relaxation's first steps, and DFT finished it. No distortion of lower symmetry was looked for, except any that an order of spins or orbitals brings, so the crystal may be unstable against one.", "The values with spin–orbit coupling rest on a further run, with no atom moved. All the others leave it out. In our tests on six compounds, our DFT code and VASP differed by 0.01 eV per atom on average in the coupling's effect on the formation energy.", "The hull is built from a list of measured and predicted phases of these elements, in the same method. Most of those were relaxed by a learned potential and then loosely by DFT, which in a few left the potential's cell as it was.", "In our tests the cohesive energies of 22 transition metals missed by 0.4 eV per atom on average, and a compound carries its elements' errors in proportion.", "The states at the Fermi level are averaged over about 0.1 eV.", "A label such as Sr1 counts that element's sites, in the structure's order.", "The formation energy is relative to fcc Sr (ferromagnetic in r²SCAN+rVV10, unlike the real metal; the moments lower that metal by about 8 meV per Sr atom), fcc Ir and fcc Au.", "Our list of phases has no other structure of this formula, so none was compared."], "caution": "Some of these results are doubtful; see the notes after them.", "structure": {"cell": {"a": 14.3, "b": 8.743, "c": 7.436, "beta": 91.19}, "sites": [["Sr", "4i", 0.1207, 0, 0.3189], ["Sr", "4i", 0.3716, 0, 0.659], ["Sr", "8j", 0.1181, 0.2401, 0.8398], ["Ir", "2a", 0, 0, 0], ["Au", "4i", 0.2566, 0, 0.9989]], "relaxed_in": "r²SCAN+rVV10", "before_relaxation": {"source": "a calculated one from the Alexandria database", "space_group": "C2/m", "cell": {"a": 14.487, "b": 8.774, "c": 7.435, "beta": 91.38}, "sites": [["Sr", "4i", 0.121, 0, 0.3209], ["Sr", "4i", 0.3733, 0, 0.6589], ["Sr", "8j", 0.1168, 0.2399, 0.8367], ["Ir", "2a", 0, 0, 0], ["Au", "4i", 0.2573, 0, 0.9993]]}}, "values": {"formation_energy_eV_per_atom": -0.308, "energy_above_hull_meV_per_atom": 68, "cohesive_energy_eV_per_atom": 3.11, "band_gap_eV": 0.0, "states_at_fermi_level_per_eV_per_atom": 0.69, "unenhanced_sommerfeld_coefficient_mJ_per_K2_per_mol_of_atoms": 1.62, "density_g_per_cm3": 4.6, "volume_Å3_per_atom": 42.25, "magnetic_order": "none", "formation_energy_with_spin_orbit_eV_per_atom": -0.293, "band_gap_with_spin_orbit_eV": 0.0, "states_at_fermi_level_with_spin_orbit_per_eV_per_atom": 0.69, "dimensions_of_bonding": 2, "is_polar": false, "nearest_neighbours_Å": {"Sr–Ir": 2.9, "Sr–Au": 3.05}, "neighbours": {"Sr1": "1 Ir at 2.90 Å and 1 Au at 3.10 Å (Ir–Sr–Au 75°)", "Sr2": "1 Au at 3.05 Å", "Sr3": "1 Ir at 2.96 Å and 2 Au at 3.10 and 3.12 Å", "Ir": "6 Sr (2 at 2.90 and 4 at 2.96 Å) [octahedron]", "Au": "6 Sr (1 at 3.05, 3 at 3.10 and 2 at 3.12 Å) [octahedron, angles 84 to 94°]"}, "shortest_distances_of_other_pairs_Å": {"Ir–Au": 3.67}, "lowest_mixture_of_other_formulas": [{"formula": "Sr6Ir", "space_group": "Pnma", "share_of_atoms": 0.509, "formation_energy_eV_per_atom": -0.128, "structure_is_from": "Alexandria"}, {"formula": "Sr3Au2", "space_group": "R-3", "share_of_atoms": 0.455, "formation_energy_eV_per_atom": -0.659, "structure_is_from": "the Materials Project"}, {"formula": "SrIr", "space_group": "P6_3/mmc", "share_of_atoms": 0.036, "formation_energy_eV_per_atom": -0.297, "structure_is_by_analogy": true}], "energy_above_that_mixture_meV_per_atom": 68}, "notes_on_the_results": {"notes": ["The strongest bonds, judged by their lengths, form layers, and the shortest contact between those is Sr–Sr at 4.35 Å.", "No moments survive from a start with parallel spins.", "The Sr–Sr contact of 4.35 Å isn't counted as a bond, but is at most 5% longer than the bonds in Sr metal, so the crystal's bonding may well be three-dimensional after all."]}, "run_times": {"relaxation_and_ground_state": ["The learned potential PET-MAD, first guess at the structure, which DFT may not use (11 atoms): 11 s on 4 vCPUs (AMD EPYC).", "Our DFT code, r²SCAN+rVV10 single point (11 atoms, 24 k-points, spin-polarised): 55 s on 4 vCPUs (AMD EPYC).", "Our DFT code, r²SCAN+rVV10 single point, 2 runs (11 atoms, 72 k-points, light settings): 7 s and 23 s (spin-polarised) on 16 vCPUs (AMD EPYC).", "Our DFT code, r²SCAN+rVV10 relaxation, 2 runs (11 atoms): 14 s (192 k-points, 2 steps) and 21 s (96 k-points, 6 steps) on 16 vCPUs (AMD EPYC).", "Our DFT code, r²SCAN+rVV10 single point with band energies (11 atoms, 96 k-points, bands at 155 k-points): 20 s on 16 vCPUs (AMD EPYC).", "Our DFT code, r²SCAN+rVV10 single point with density of states (11 atoms, 50 k-points, 400-point k-mesh for the density of states): 19 s on 16 vCPUs (AMD EPYC).", "Our DFT code, r²SCAN+rVV10+SOC single point with density of states (11 atoms, 50 k-points, 400-point k-mesh for the density of states): 64 s on 16 vCPUs (AMD EPYC).", "Together these used 49 vCPU-minutes."]}}